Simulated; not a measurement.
{"formula": "CuGaSeS", "space_group": "Cc", "property": "electric field gradients and quadrupole couplings", "method": {"name": "r²SCAN", "program": "dft", "known_error": "In our tests on 74 crystals, 83 quadrupole couplings of various elements lay typically 10% from the measured ones, and within 25% four times in five, though small ones can be far off."}, "notes": ["The gradients are for atoms at rest. Vzz is the tensor's principal value of largest size. A coupling is the size of eQVzz/h, for the isotope's tabulated quadrupole moment Q (Stone, IAEA, INDC(NDS)-0833, 2021).", "The remaining notes are on the crystal's structure and ground state.", "r²SCAN puts Cu's and Ag's filled d levels too high, so such a compound's gap is typically 0.6 to 1.1 eV too narrow, and can close."], "caution": "Some of these results are doubtful; see the notes after them.", "structure": {"cell": {"a": 7.725, "b": 7.727, "c": 6.614, "beta": 125.33}, "sites": [["Cu", "4a", 0, 0.1403, 0], ["Ga", "4a", 0.0201, 0.3806, 0.5007], ["Se", "4a", 0.1366, 0.1216, 0.7502], ["S", "4a", 0.139, 0.3764, 0.2509]], "relaxed_in": "r²SCAN", "starting_structure": "a calculated one from the Open Quantum Materials Database"}, "values": {"sites": {"Cu": {"Vzz_1e21_V_per_m2": 1.84, "asymmetry": 0.62, "Vzz_axis": "at 81° to its shortest bond (to S)", "isotope": "63Cu", "quadrupole_coupling_size_MHz": 9.78, "highest_NQR_line_MHz": 5.19}, "Ga": {"Vzz_1e21_V_per_m2": -0.5, "asymmetry": 0.33, "isotope": "69Ga", "quadrupole_coupling_size_MHz": 2.08, "highest_NQR_line_MHz": 1.06}, "Se": {"Vzz_1e21_V_per_m2": -18.1, "asymmetry": 0.67}, "S": {"Vzz_1e21_V_per_m2": -7.04, "asymmetry": 0.93, "isotope": "33S", "quadrupole_coupling_size_MHz": 11.8, "highest_NQR_line_MHz": 6.7}}}, "ground_state": {"method": "r²SCAN", "program": "dft", "energy_above_hull_meV_per_atom": 5, "magnetic_order": "none"}, "notes_on_the_results": {"notes": ["By Löwdin's projections, Cu's d orbitals hold 9.82 electrons, and dxy + dx²−y² − (dxz + dyz)/2 − dz² is −0.01, with z along the axis of Vzz. These counts move charge from anions to cations, so they compare only between sites with like neighbours, and to about 0.03 electron. A positive imbalance makes Vzz more positive, but uneven p orbitals, which aren't counted, often outweigh it.", "Where the asymmetry is near 1, Vzz's sign and axis say little."]}, "run_times": {"this_property": ["r²SCAN single point with electric field gradients (8 atoms, 245 k-points): 22 s on 4 vCPUs (AMD EPYC).", "r²SCAN single point (8 atoms, 245 k-points): 30 s on 4 vCPUs (AMD EPYC).", "Together these used 3.5 vCPU-minutes."]}}